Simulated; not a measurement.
{"material": "VRh₃ on 3C-SiC(110)", "family": "contacts to silicon carbide", "design": {"semiconductor": "3C-SiC", "face": "(110)", "contact": "VRh3"}, "name": "VRh₃ on 3C-SiC(110)", "semiconductor": "3C-SiC", "semiconductor_face": "(110)", "contact": "VRh3", "contact_structure": "relaxed from COD 1523066", "contact_space_group": "Pm-3m", "spin": "none, so any magnetic order is left out", "terminating_element": null, "segregated_element": null, "method": "Periodic cells of alternating semiconductor and contact, each with two interfaces and its own orientation of the contact, which takes the strain. The learned potential PET-MAD chose each cell's endings and arrangement. Our DFT code then relaxed all but the semiconductor's middle in r²SCAN (PAW, 480 eV). A barrier joins r²SCAN's Fermi level to the bulk's HSE06 band edges through the electrostatic potential in that middle, with spin–orbit coupling in the valence edge. It and the interface energy are means of the cell's two interfaces. The interface energy is against the bulk semiconductor and the strained contact, whose strain energy is the learned potential's, at the chemical potentials given, which are in the middle of any range that is left free, and against the pure element for any added atoms. That with no reservoir has each cell at the potentials that favour it least, of those that the two crystals allow. A relaxation has settled once its forces are under 0.12 eV/Å and the next step promises under 0.03 eV, or once they are under 0.35 eV/Å and two steps have gained under 0.03 eV.", "check_against_measurements": {"summary": "This method failed its comparison with measurements on such contacts. Against 8 published barriers of cleanly laid or reacted contacts on bare 6H-SiC, it was 0.39 eV off (root mean square), and 0.18 eV too high on average. Seven more, on oxygen-covered 3C-SiC, were 0.71 eV too low. Over all 15, the difference between two contacts was 0.51 eV off, which is worse than the 0.41 eV of predicting none, and had the right sign in only 12 of 23 pairs that differ by 0.2 eV or more. Most compounds, and interface energies, are unchecked. The calculated gaps are 0.11 to 0.14 eV under the measured ones in Hara's thesis (Kyoto University). So these values are this method's, and aren't known to be a real contact's.", "properties": {}}, "notes": ["with one cell, the barrier is that of the arrangement found, and another search could give a different one", "every interface is clean and at 0 K; the search lets the outer 3 to 4 Å of each crystal mix, which for a reactive metal can take up most or all of the contact, as that may be only 11 Å thick", "the search is short and can miss the lowest arrangement, and the barriers have no image lowering or band bending", "the k-mesh is shifted to leave out the zone's centre, so states at a band's very edge aren't sampled; a negative barrier means that the Fermi level lies in the band, and its size is rough", "VASP supplied the band edges' small steps from the k-mesh to the true extrema, and the spin–orbit shift"], "caution": "Some of these results are doubtful; see the notes after them.", "electron_barrier_eV": 0.45, "hole_barrier_eV": 1.77, "hse06_band_gap_eV": 2.22, "interface_energy_J_per_m2": 1.57, "interface_energy_with_no_reservoir_J_per_m2": 2.22, "values_are": "means over the cells", "cells_without_a_result": 0, "barrier_standard_error_eV": 0.44, "barrier_standard_error_is": "from the difference between a cell's two interfaces", "chemical_potentials_against_the_elements_eV": {"Si": -0.36, "C": -0.36, "V": -0.83, "Rh": -0.28}, "cells": [{"contact_face": "(110)", "contact_strains_percent": [-0.1, -0.1], "area_angstrom2": 40.2, "formula": "C36Rh34Si42V10", "electron_barrier_eV": 0.45, "hole_barrier_eV": 1.77, "interface_energy_J_per_m2": 1.57, "rough_electron_barriers_at_the_semiconductors_upper_and_lower_faces_from_the_field_in_its_middle_eV": [0.01, 0.89], "k_mesh": [6, 4, 1], "largest_force_eV_per_angstrom": 0.063, "relaxation_settled": true, "thickest_mixed_layer_angstrom": 0.0, "contact_atoms": 44, "contact_atoms_over_3.6_angstrom_from_the_semiconductors": 28, "structure_from_the_learned_potential": {"lattice_angstrom": [[3.079, 4.354, 0.0], [-6.157, 4.354, 0.0], [-0.632, 0.96, 35.748]], "species": ["Rh", "Rh", "Rh", "Rh", "V", "Rh", "V", "Rh", "Rh", "Rh", "Rh", "Rh", "Si", "Si", "Si", "C", "Si", "C", "Si", "Si", "Si", "C", "C", "Si", "C", "Si", "C", "C", "Si", "Si", "C", "Si", "C", "Si", "C", "Si", "C", "Si", "C", "Si", "C", "Si", "C", "Si", "C", "Si", "C", "Si", "C", "Si", "C", "Si", "C", "Si", "C", "Si", "C", "Si", "C", "Si", "C", "Si", "C", "Si", "C", "Si", "C", "Si", "C", "Si", "C", "Si", "C", "Si", "C", "Si", "C", "Si", "Si", "Si", "C", "C", "C", "C", "Si", "C", "Si", "Si", "Si", "Si", "Rh", "Rh", "Rh", "Rh", "Rh", "V", "Rh", "V", "Rh", "Rh", "Rh", "Rh", "V", "V", "Rh", "Rh", "Rh", "Rh", "Rh", "Rh", "V", "V", "Rh", "Rh", "Rh", "Rh", "Rh", "Rh", "V", "V", "Rh", "Rh"], "cartesian_positions_angstrom": [[-2.7, 3.484, -14.383], [2.068, 3.459, -14.359], [0.465, 1.322, -14.32], [-1.23, 5.717, -14.251], [-0.261, 3.574, -13.245], [1.146, 5.636, -13.204], [-3.429, 5.64, -12.999], [-4.908, 3.541, -12.846], [-2.246, 3.428, -11.753], [1.843, 3.645, -11.681], [0.311, 1.528, -11.629], [-1.33, 5.93, -10.843], [-1.925, 1.367, -10.599], [-0.201, 3.682, -10.383], [-2.61, 8.126, -10.156], [-4.68, 5.33, -9.938], [-3.042, 4.494, -9.93], [-0.024, 3.223, -8.521], [-1.478, 6.552, -8.497], [1.508, 2.127, -8.481], [-1.579, 2.188, -8.421], [-3.092, 7.544, -8.43], [-3.051, 3.354, -8.39], [-0.006, 4.338, -6.981], [-1.512, 5.451, -6.947], [-6.157, 4.335, -6.946], [1.531, 5.416, -6.93], [-4.636, 5.441, -6.905], [-3.076, 4.397, -6.881], [-1.53, 6.539, -5.392], [-3.071, 3.272, -5.374], [-4.626, 6.534, -5.384], [-3.08, 7.614, -5.389], [-1.541, 2.172, -5.389], [-0.007, 3.267, -5.409], [-3.079, 4.354, -3.848], [-1.539, 5.442, -3.848], [-6.157, 4.354, -3.848], [-4.618, 5.442, -3.848], [0.0, 4.354, -3.848], [-1.539, 1.088, -3.848], [-1.539, 6.531, -2.309], [-3.079, 3.265, -2.309], [-4.618, 6.531, -2.309], [-3.079, 7.619, -2.309], [-1.539, 2.177, -2.309], [0.0, 3.265, -2.309], [-3.079, 4.354, -0.77], [-1.539, 5.442, -0.77], [-6.157, 4.354, -0.77], [-4.618, 5.442, -0.77], [0.0, 4.354, -0.77], [-1.539, 1.088, -0.77], [-1.539, 6.531, 0.77], [-3.079, 3.265, 0.77], [-4.618, 6.531, 0.77], [-3.079, 7.619, 0.77], [-1.539, 2.177, 0.77], [0.0, 3.265, 0.77], [-3.079, 4.354, 2.309], [-1.539, 5.442, 2.309], [-6.157, 4.354, 2.309], [-4.618, 5.442, 2.309], [0.0, 4.354, 2.309], [-1.539, 1.088, 2.309], [-1.539, 6.531, 3.848], [-3.079, 3.265, 3.848], [-4.618, 6.531, 3.848], [-3.079, 7.619, 3.848], [-1.539, 2.177, 3.848], [0.0, 3.265, 3.848], [-3.072, 4.367, 5.369], [-1.529, 5.448, 5.389], [-6.156, 4.33, 5.41], [-4.628, 5.425, 5.366], [-0.007, 4.354, 5.395], [-1.539, 1.072, 5.41], [-1.546, 2.21, 6.9], [1.509, 2.143, 6.895], [-1.505, 6.537, 6.93], [-3.099, 7.558, 6.942], [-0.002, 3.256, 6.927], [-3.056, 3.292, 6.924], [-4.69, 5.342, 8.319], [-3.043, 4.452, 8.434], [-1.436, 5.491, 8.468], [-2.951, 8.392, 8.639], [-0.213, 4.001, 8.646], [0.056, 6.176, 9.905], [-4.638, 6.093, 9.997], [1.475, 4.226, 10.253], [-2.243, 6.711, 10.288], [-0.709, 2.527, 10.437], [-3.142, 4.081, 10.685], [-5.524, 4.624, 11.85], [-1.017, 4.382, 12.085], [-2.654, 2.026, 12.238], [-4.017, 6.655, 12.282], [-1.866, 6.694, 13.328], [1.451, 4.353, 13.343], [-0.26, 2.281, 13.336], [-3.283, 4.395, 13.383], [-5.596, 4.442, 14.654], [-2.492, 2.3, 14.813], [-4.096, 6.564, 14.785], [-0.949, 4.498, 14.655], [-1.756, 6.638, 16.052], [1.348, 4.444, 16.035], [-3.244, 4.428, 16.062], [-0.24, 2.302, 16.042], [-4.042, 6.637, 17.424], [-0.969, 4.451, 17.349], [-5.576, 4.478, 17.372], [-2.53, 2.251, 17.397], [-3.261, 4.456, 18.707], [-0.22, 2.28, 18.726], [-1.753, 6.655, 18.752], [1.347, 4.437, 18.702], [-5.572, 4.468, 20.07], [-2.506, 2.272, 20.047], [-4.074, 6.61, 20.056], [-0.957, 4.473, 20.058]]}, "structure_relaxed_in_r2scan": {"lattice_angstrom": [[3.079, 4.354, 0.0], [-6.157, 4.354, 0.0], [-0.632, 0.95, 35.743]], "species": ["Rh", "Rh", "Rh", "Rh", "V", "Rh", "V", "Rh", "Rh", "Rh", "Rh", "Rh", "Si", "Si", "Si", "C", "Si", "C", "Si", "Si", "Si", "C", "C", "Si", "C", "Si", "C", "C", "Si", "Si", "C", "Si", "C", "Si", "C", "Si", "C", "Si", "C", "Si", "C", "Si", "C", "Si", "C", "Si", "C", "Si", "C", "Si", "C", "Si", "C", "Si", "C", "Si", "C", "Si", "C", "Si", "C", "Si", "C", "Si", "C", "Si", "C", "Si", "C", "Si", "C", "Si", "C", "Si", "C", "Si", "C", "Si", "Si", "Si", "C", "C", "C", "C", "Si", "C", "Si", "Si", "Si", "Si", "Rh", "Rh", "Rh", "Rh", "Rh", "V", "Rh", "V", "Rh", "Rh", "Rh", "Rh", "V", "V", "Rh", "Rh", "Rh", "Rh", "Rh", "Rh", "V", "V", "Rh", "Rh", "Rh", "Rh", "Rh", "Rh", "V", "V", "Rh", "Rh"], "cartesian_positions_angstrom": [[-2.711, 3.461, -14.393], [2.009, 3.464, -14.369], [0.428, 1.323, -14.32], [-1.24, 5.688, -14.25], [-0.273, 3.577, -13.217], [1.119, 5.626, -13.167], [-3.489, 5.646, -13.022], [-4.926, 3.545, -12.891], [-2.25, 3.423, -11.75], [1.845, 3.618, -11.684], [0.32, 1.495, -11.629], [-1.338, 5.929, -10.866], [-1.931, 1.366, -10.59], [-0.202, 3.696, -10.379], [-2.596, 8.142, -10.158], [-4.654, 5.334, -9.923], [-3.04, 4.462, -9.924], [-0.019, 3.223, -8.522], [-1.482, 6.55, -8.508], [1.513, 2.137, -8.479], [-1.574, 2.178, -8.407], [-3.091, 7.561, -8.435], [-3.044, 3.34, -8.38], [-0.004, 4.338, -6.977], [-1.512, 5.451, -6.95], [-6.154, 4.342, -6.939], [1.533, 5.414, -6.913], [-4.629, 5.443, -6.905], [-3.072, 4.392, -6.881], [-1.529, 6.541, -5.398], [-3.07, 3.272, -5.369], [-4.625, 6.534, -5.388], [-3.079, 7.614, -5.387], [-1.539, 2.173, -5.387], [-0.006, 3.266, -5.404], [-3.079, 4.354, -3.848], [-1.539, 5.442, -3.848], [-6.157, 4.354, -3.848], [-4.618, 5.442, -3.848], [0.0, 4.354, -3.848], [-1.539, 1.088, -3.848], [-1.539, 6.531, -2.309], [-3.079, 3.265, -2.309], [-4.618, 6.531, -2.309], [-3.079, 7.619, -2.309], [-1.539, 2.177, -2.309], [0.0, 3.265, -2.309], [-3.079, 4.354, -0.77], [-1.539, 5.442, -0.77], [-6.157, 4.354, -0.77], [-4.618, 5.442, -0.77], [0.0, 4.354, -0.77], [-1.539, 1.088, -0.77], [-1.539, 6.531, 0.77], [-3.079, 3.265, 0.77], [-4.618, 6.531, 0.77], [-3.079, 7.619, 0.77], [-1.539, 2.177, 0.77], [0.0, 3.265, 0.77], [-3.079, 4.354, 2.309], [-1.539, 5.442, 2.309], [-6.157, 4.354, 2.309], [-4.618, 5.442, 2.309], [0.0, 4.354, 2.309], [-1.539, 1.088, 2.309], [-1.539, 6.531, 3.848], [-3.079, 3.265, 3.848], [-4.618, 6.531, 3.848], [-3.079, 7.619, 3.848], [-1.539, 2.177, 3.848], [0.0, 3.265, 3.848], [-3.064, 4.37, 5.38], [-1.522, 5.454, 5.386], [-6.148, 4.328, 5.412], [-4.62, 5.425, 5.362], [0.0, 4.362, 5.383], [-1.529, 1.073, 5.412], [-1.528, 2.237, 6.878], [1.523, 2.146, 6.888], [-1.5, 6.547, 6.929], [-3.09, 7.564, 6.943], [0.018, 3.265, 6.899], [-3.046, 3.298, 6.951], [-4.7, 5.35, 8.312], [-3.041, 4.47, 8.471], [-1.422, 5.497, 8.455], [-2.958, 8.403, 8.649], [-0.208, 4.008, 8.611], [-0.03, 6.176, 9.903], [-4.694, 6.124, 9.981], [1.436, 4.231, 10.228], [-2.298, 6.718, 10.322], [-0.788, 2.533, 10.344], [-3.194, 4.107, 10.706], [-5.582, 4.622, 11.895], [-1.063, 4.346, 12.086], [-2.682, 2.015, 12.192], [-4.057, 6.615, 12.304], [-1.887, 6.648, 13.309], [1.392, 4.34, 13.348], [-0.335, 2.262, 13.368], [-3.305, 4.351, 13.398], [-5.653, 4.402, 14.65], [-2.525, 2.28, 14.84], [-4.135, 6.534, 14.768], [-0.986, 4.477, 14.675], [-1.789, 6.623, 16.05], [1.321, 4.423, 16.038], [-3.281, 4.419, 16.075], [-0.261, 2.284, 16.061], [-4.069, 6.625, 17.434], [-1.002, 4.43, 17.355], [-5.61, 4.45, 17.37], [-2.556, 2.237, 17.397], [-3.293, 4.449, 18.705], [-0.24, 2.262, 18.729], [-1.78, 6.635, 18.75], [1.323, 4.416, 18.704], [-5.605, 4.44, 20.1], [-2.551, 2.252, 20.067], [-4.098, 6.588, 20.064], [-0.986, 4.452, 20.05]]}}], "notes_on_the_results": {"notes": ["at electron barriers under 0.02 eV the Fermi level is inside r²SCAN's own conduction band, whose electrons may hold the barrier up", "the search could add or remove atoms at the chemical potentials given, as if from a reservoir, and the interface energy includes what that gained; had the two crystals been their only source, with pure elements left over, the same cells would give 2.22 J/m², or less if those elements reacted in turn"]}, "run_times": ["structure search with the learned potential PET-MAD (122 atoms): 577 s on 16 vCPUs (AMD EPYC).", "r²SCAN relaxation in our DFT code (122 atoms): 213 s on 16 vCPUs (Intel Xeon).", "r²SCAN single point in our DFT code (122 atoms): 449 s on 16 vCPUs (AMD EPYC)."]}